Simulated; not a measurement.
{"formula": "Fe2AlGe", "space_group": "P4/mmm", "property": "surface energy and work function", "of": {"face": "(1 0 0)", "terminations": ["FeAl, with FeGe at 2.02 Å beneath it as cut", "FeGe, with FeAl at 2.02 Å beneath it as cut"]}, "method": {"name": "r²SCAN on a slab", "program": "dft", "known_error": "In our r²SCAN tests on four faces of Fe and Ni, work functions were 0.25 to 1.0 eV too low, and Fe's mean surface energy matched measurement; other magnets' are untested."}, "notes": ["The slab was started in the crystal's magnetic order, and no other was tried at the face.", "The surface stress is rough: in our test on one face of a metal, it went from 0.8 to 1.9 N/m with the mesh and the thickness.", "The moments are sizes, for each element's outermost atoms, however deep those lie. Each is within a sphere whose radius is about 0.4 of its atom's shortest bond, so a change in that bond at the face changes the value by that alone.", "The cut breaks 16.5 Al–Ge (2.86 Å), 16.5 Fe–Al (2.52 Å), 16.5 Fe–Fe (2.86 Å) and 16.5 Fe–Ge (2.52 Å) bonds per nm², for the two new faces together.", "The slab's two sides differ, so its energy and stress are their means, and any pair of numbers is in the order of the terminations.", "The slab is bare and stoichiometric. A learned potential (PET-OMat) chose its cut and starting positions, from which r²SCAN relaxed it, with its middle held. A reconstruction may have been missed, and no other thickness was tried.", "The remaining notes are on the crystal's structure and ground state.", "r²SCAN puts the magnetic metals Cr, Fe and Co too low in energy beside many of their compounds, so one that has been made can seem unstable, most of all where that element is among its competing phases.", "r²SCAN can give a metal moments that are too large, or that the real one lacks, and can choose the wrong order."], "caution": "Some of these results are doubtful; see the notes after them.", "structure": {"cell": {"a": 4.04, "c": 3.002}, "sites": [["Fe", "2e", 0, 0.5, 0.5], ["Al", "1a", 0, 0, 0], ["Ge", "1c", 0.5, 0.5, 0]], "relaxed_in": "r²SCAN", "starting_structure": "a calculated one from the Alexandria database", "slab": {"atoms": 12, "thickness_A": 12.1, "surface_cell": {"a": 3.0, "b": 4.04, "gamma": 90.0}}}, "values": {"mean_surface_energy_J_per_m2": 1.4, "work_function_eV": [4.49, 4.45], "mean_tensile_surface_stress_averaged_over_directions_N_per_m": 2.0, "outer_atoms_move_out_from_slab_middle_A": [{"Fe": -0.08, "Al": 0.16}, {"Fe": 0.01, "Ge": 0.2}], "moment_within_spheres_of_topmost_atoms_μB": [{"Fe": 2.55}, {"Fe": 2.76}], "their_moment_within_spheres_in_the_crystal_μB": [{"Fe": 1.91}, {"Fe": 1.91}]}, "ground_state": {"method": "r²SCAN", "program": "dft", "energy_above_hull_meV_per_atom": 175, "magnetic_order": "antiferromagnetic", "kind_of_order_is_decided_in_this_method": false}, "notes_on_the_results": {"notes": ["Those differ slightly, which adds to the error of any difference between the runs, and can by itself fail a check.", "The remaining notes are on the crystal's structure and ground state.", "The magnetic order is undecided, since a last start reached a state below the one that is given, and no other orders were tried there.", "Relaxed from the opposed order's symmetrised structure and larger moments, the crystal reaches a state with parallel spins that lies 33 meV per Fe below the state that is given."]}, "run_times": {"this_property": ["The learned potential PET-OMat, first guess at the structure, which DFT may not use (4 atoms): 8 s on 4 vCPUs (AMD EPYC).", "The learned potential PET-OMat, screening and relaxations of candidate slabs, 3 runs (at most 96 atoms): from 19 s (1 face) to 2.3 min (13 faces) on 16 vCPUs (AMD EPYC), summing to 3.2 min.", "r²SCAN relaxation in a fixed cell, 4 runs (spin-polarised, cell with vacuum): from 35 s (12 atoms, 108 k-points, 6 steps) to 3.2 min (24 atoms, 64 k-points, 13 steps) on 16 vCPUs (AMD EPYC), summing to 6.7 min.", "r²SCAN single point, 8 runs (spin-polarised): from 14 s (4 atoms, 4,284 k-points) to 5.1 min (24 atoms, 121 k-points, cell with vacuum) on 16 vCPUs, summing to 11 min.", "r²SCAN relaxation in a fixed cell (16 atoms, 81 k-points, spin-polarised, cell with vacuum, 6 steps): 3.4 min on 16 vCPUs (AMD EPYC).", "r²SCAN single point (16 atoms, 196 k-points, spin-polarised, cell with vacuum): 2.4 min on 16 vCPUs (AMD EPYC).", "Together these used 7.0 vCPU-hours.", "These runs were for 5 cuts of its faces together."]}}